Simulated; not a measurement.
{"formula": "Na3NpGe2Te6", "space_group": "C2/m", "property": "plasma frequency and Fermi velocity", "method": {"name": "r²SCAN+rVV10", "program": "The DFT code and BoltzTraP2 26.3.1", "known_error": "In our tests on 28 metals, its plasma frequencies missed the measured ones by 13% in the median and were mostly too high, most of all in the magnets Fe and FeSn, at 1.7 and 2.6 times the measured."}, "notes": ["BoltzTraP2 interpolated the bands from 464 irreducible k-points. The sums over the Fermi surface are at 300 K, without spin–orbit coupling. The plasma frequency is Drude's, unscreened. All electrons are taken to have one mean free path λ, which isn't calculated. Correlations that make electrons heavier are left out.", "In reality an actinide's 5f bands are much changed by spin–orbit coupling and by correlation, which are left out, so these figures are only a rough guide wherever those bands reach the Fermi level.", "These are the figures of the magnetic order that is given, and can change much with that order.", "The remaining notes are on the crystal's structure and ground state.", "A partly filled 5f shell has several states in r²SCAN, and a calculation can end in one that is up to 0.1 eV per atom above the lowest, with another gap and another ranking of the magnetic orders. In our tests, r²SCAN's volumes for metals with moments on uranium, plutonium or americium ran from 6% too small to 15% too large.", "The ground state's moments on neptunium are the spins alone, without the orbital moments that spin–orbit coupling brings. The real moments on neptunium, and their order, may be quite different, and in many such metals they vanish.", "r²SCAN+rVV10 can give a metal moments that are too large, or that the real one lacks, and can choose the wrong order."], "caution": "The crystal's structure or ground state is in some doubt; see the notes after the results.", "structure": {"cell": {"a": 7.485, "b": 12.942, "c": 7.758, "beta": 108.73}, "sites": [["Na", "2a", 0, 0, 0], ["Na", "4g", 0, 0.3335, 0], ["Np", "2d", 0, 0.5, 0.5], ["Ge", "4h", 0, 0.1667, 0.5], ["Te", "4i", 0.2354, 0, 0.7248], ["Te", "8j", 0.2447, 0.3301, 0.7246]], "relaxed_in": "r²SCAN+rVV10", "starting_structure": "a calculated one from the Alexandria database"}, "values": {"plasma_frequency_eV": 1.93, "rms_fermi_velocity_1e5_m_per_s": 3.35, "resistivity_times_mean_free_path_1e-16_ohm_m2": 49.4, "lowest_plasma_frequency_eV": 0.88, "highest_plasma_frequency_eV": 2.29, "resistivity_times_mean_free_path_along_best_axis_1e-16_ohm_m2": 35.4, "resistivity_times_mean_free_path_along_worst_axis_1e-16_ohm_m2": 155, "spin_polarisation_of_current_percent": 13}, "ground_state": {"method": "r²SCAN+rVV10", "program": "dft", "energy_above_hull_meV_per_atom": 89, "magnetic_order": "ferromagnetic", "kind_of_order_is_decided_in_this_method": false}, "notes_on_the_results": {"notes": ["The plasma frequency is 2.29 eV at 2° from a, 2.28 along b and 0.88 at 2° from the normal to the ab plane, with a root mean square of 1.93.", "The resistivity times λ is 35.4 × 10⁻¹⁶ Ω m² at 3° from a, 38.3 along b and 155 at 3° from the normal to the ab plane, with a harmonic mean of 49.4.", "The mean plasma frequency is 1.46 eV for the majority spin and 1.27 eV for the minority spin, which add in squares. In these sums the two spins have 0.13 and 0.25 states per eV and atom, with root-mean-square velocities of 4.31 and 2.72 × 10⁵ m/s. With one relaxation time, the current's spin polarisation is 13%, in favour of the majority spin.", "The remaining notes are on the crystal's structure and ground state.", "The magnetic order is undecided, since the orders that were compared may have ended in different structures or states.", "The ground state's Fermi level lies about 0.3 eV below a gap of about 0.4 eV, with 1 hole between them for every 12 atoms. DFT can miss strong correlation in the 5f bands of neptunium, so the real states at the Fermi level may be quite different."]}, "run_times": {"this_property": ["r²SCAN+rVV10 single point with band energies, 5 runs (12 atoms, 294 k-points, spin-polarised): from 3.0 min (bands at 75 k-points) to 4.4 min (bands at 320 k-points) on 16 vCPUs (Intel Xeon), summing to 19 min.", "BoltzTraP2, band interpolation and Boltzmann transport, 3 runs (12 atoms, 5 bands): from 3 s (464 irreducible k-points) to 5 s (185 irreducible k-points) on 4 vCPUs (AMD EPYC), summing to 12 s.", "Together these used 5.0 vCPU-hours."]}}